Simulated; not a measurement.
{"formula": "Hf6Co16Si7", "space_group": "Fm-3m", "property": "phonon-limited electrical resistivity", "method": {"name": "An attempt at harmonic phonons and their coupling to each spin's electrons by linear response in PBEsol, without spin–orbit coupling, and then at the Boltzmann equation with the spins held as they came out, whose result our own script scales to the converged plasma energies", "program": "dft"}, "notes": ["Magnons and disorder of the spins are left out. They add to the resistivity and mix the two spins' currents, the more so the nearer the ordering temperature is, which isn't calculated here.", "These numbers are for spins that are held in order, which can itself make directions differ. If the real crystal orders only below 300 K, or not at all, then at 300 K its current isn't polarised, and any disordered moments may scatter more than the phonons do.", "It's in PBEsol since we don't run r²SCAN's linear response on magnets.", "The remaining notes are on the crystal's structure and ground state.", "r²SCAN can give a metal moments that are too large, or that the real one lacks, and can choose the wrong order."], "caution": "Some of these results are doubtful; see the notes after them.", "structure": {"cell": {"a": 11.3}, "sites": [["Hf", "24e", 0.293, 0, 0], ["Co", "32f", 0.1197, 0.1197, 0.1197], ["Co", "32f", 0.3272, 0.3272, 0.3272], ["Si", "4a", 0, 0, 0], ["Si", "24d", 0, 0.25, 0.25]], "relaxed_in": "r²SCAN", "starting_structure": "a calculated one from the Materials Project"}, "values": {"resistivity_300K_microohm_cm": null}, "ground_state": {"method": "r²SCAN", "program": "dft", "energy_above_hull_meV_per_atom": 0, "magnetic_order": "antiferromagnetic"}, "notes_on_the_results": {"notes": ["No value is given. PBEsol loses or turns 62% of its moments, so the response would be of another state than the ground state's. Either state may be the real one.", "The run's numbers follow all the same. They may be far off.", "The DFT code relaxed the crystal again in PBEsol, starting from the ground state's magnetic order, where its volume is 2.1% smaller. The moments within its atoms' spheres are 63% below the ground state's. Linear response gave its harmonic phonons and their coupling to each spin's electrons, on a mesh that stands for a supercell 11 Å wide.", "With the spins held as they came out, the Boltzmann equation gives a perfect crystal 178 μΩ cm from phonons at 300 K. The mean free path, weighted by the current, is 1.88 nm. That is so short that a real crystal's resistivity would begin to saturate.", "Carriers, in PBEsol: those of each spin have a plasma energy of 1.15 eV and 0.40 states per eV per atom, with λ = 0.34 and λ_tr = 0.35. λ_tr counts each collision by how much it turns the current.", "The two spins conduct alike along every direction, so the current isn't polarised.", "By Drude's formula, the resistivity is scaled from the plasma energies on the Fermi surface's mesh to the converged ones. On half as many points along each axis of that mesh, it differs by 6%. For a spin that carries much of the current, the density of states on the mesh for the Fermi surface is 3% below the converged one, so λ is probably about as much too low. The phonons' own mesh wasn't refined. At q = (0.5, 0.5, 0.5) in the reciprocal axes of the cell that is given, where a distortion would double the primitive cell, the phonons are merely interpolated, so an instability there could be missed."], "on_the_method": {"known_error": "It leaves out magnons and disorder of the spins, and in our tests it gave 0.24 to 0.79 times the measured resistivities of seven magnets that are ordered at 300 K, and Fe's current a polarisation of 21%, against 77% measured in a film (arXiv:2412.20531). Those runs had passed the checks that this one failed."}}, "run_times": {"this_property": ["PBEsol single point (29 atoms, 3×3×3 k-mesh, spin-polarised): 23 s on 4 vCPUs (AMD EPYC).", "PBEsol single point (29 atoms, 7×7×7 k-mesh, spin-polarised): 27 s on 16 vCPUs (AMD EPYC).", "PBEsol relaxation (29 atoms, 5×5×5 k-mesh, spin-polarised, 5 steps): 36 s on 16 vCPUs (AMD EPYC).", "PBEsol DFPT electron–phonon coupling with its ground state and Boltzmann resistivity (29 atoms, 108 k-points, 4-point q-mesh, 2,048-point fine k- and q-mesh, spin-polarised): 14 h on 60 vCPUs (Intel Xeon).", "Together these used 821 vCPU-hours."]}}